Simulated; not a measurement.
{"formula": "Mo3Si", "space_group": "Pm-3n", "property": "phonon spectrum", "method": {"name": "harmonic phonons by finite displacements in r²SCAN", "program": "The DFT code for the forces and phonopy 4.13 for the interpolation, with our own scripts for the force constants and sums", "known_error": "In our tests on crystals that r²SCAN makes metals without moments, the entropy at 298 K was typically 2% from the measured one and at worst 13% too low (13 crystals), the highest optical frequency at Γ, without any longitudinal shift, typically 4% and at worst 14% (14), and the zone's boundary wasn't tested."}, "notes": ["The force constants are from frozen waves at 6 distinct wavevectors, on a superlattice that is at least 16 Å across.", "The electrons are smeared by 0.15 eV, which weakens any anomaly that comes from the Fermi surface.", "The sums over the modes are given whether or not the crystal survives to each temperature, and leave out anharmonicity, thermal expansion and the electrons' part.", "The k-points can move a metal's low modes far: in our tests a denser mesh raised one by half in one metal, and made a large imaginary one real in another.", "An instability that the Fermi surface causes between the calculated wavevectors could be missed, as could a weak one to a uniform strain.", "The Debye temperature is that of a Debye spectrum with the same mean frequency, and can lie far from the usual one, which rests on the sound waves.", "The dispersion's lines are in the reciprocal axes of the conventional cell, and run from Γ up to the wave that doubles the primitive cell. A point with * is interpolated, which is least sure for the lowest branches, and can make a real mode imaginary."], "structure": {"cell": {"a": 4.885}, "sites": [["Mo", "6c", 0.25, 0, 0.5], ["Si", "2a", 0, 0, 0]], "relaxed_in": "r²SCAN", "starting_structure": "a measured one from the Crystallography Open Database"}, "values": {"has_imaginary_modes": false, "highest_frequency_cm-1": 354, "optical_frequencies_at_gamma_cm-1": [147, 147, 147, 192, 192, 192, 195, 195, 195, 212, 212, 212, 272, 284, 284, 316, 316, 316, 339, 339, 339], "frequencies_at_zone_boundary_cm-1": {"X": [115, 115, 119, 119, 174, 174, 180, 180, 187, 187, 211, 211, 222, 222, 260, 260, 273, 273, 330, 330, 332, 332, 336, 336], "M": [138, 143, 160, 160, 166, 170, 170, 180, 197, 197, 210, 210, 225, 238, 238, 260, 260, 266, 322, 329, 329, 338, 344, 349], "R": [167, 167, 167, 167, 179, 179, 179, 179, 179, 179, 215, 215, 241, 241, 241, 241, 241, 241, 340, 340, 340, 340, 340, 340]}, "dispersion_cm-1": {"(ζ, 0, 0)": {"ζ = 0": [0, 0, 0, 147, 147, 147, 192, 192, 192, 195, 195, 195, 212, 212, 212, 272, 284, 284, 316, 316, 316, 339, 339, 339], "ζ = 1/8*": [32, 32, 63, 146, 146, 158, 187, 187, 193, 196, 196, 198, 212, 212, 214, 274, 282, 294, 317, 317, 319, 337, 338, 338], "ζ = 1/4*": [63, 63, 117, 142, 142, 181, 181, 185, 191, 194, 194, 209, 212, 212, 218, 275, 278, 308, 321, 321, 327, 334, 337, 337], "ζ = 3/8*": [92, 92, 134, 134, 157, 176, 176, 189, 190, 190, 211, 211, 219, 219, 221, 272, 273, 298, 326, 326, 334, 335, 335, 335], "ζ = 1/2": [115, 115, 119, 119, 174, 174, 180, 180, 187, 187, 211, 211, 222, 222, 260, 260, 273, 273, 330, 330, 332, 332, 336, 336]}, "(ζ, ζ, 0)": {"ζ = 0": [0, 0, 0, 147, 147, 147, 192, 192, 192, 195, 195, 195, 212, 212, 212, 272, 284, 284, 316, 316, 316, 339, 339, 339], "ζ = 1/8*": [44, 51, 84, 145, 157, 157, 187, 187, 188, 195, 200, 201, 210, 211, 216, 276, 288, 294, 319, 320, 322, 337, 337, 338], "ζ = 1/4": [86, 99, 141, 148, 171, 176, 179, 182, 196, 197, 201, 202, 203, 204, 224, 272, 292, 298, 324, 326, 334, 335, 338, 339], "ζ = 3/8*": [121, 138, 140, 161, 173, 175, 182, 183, 199, 200, 200, 203, 214, 220, 226, 267, 276, 281, 324, 328, 331, 341, 344, 345], "ζ = 1/2": [138, 143, 160, 160, 166, 170, 170, 180, 197, 197, 210, 210, 225, 238, 238, 260, 260, 266, 322, 329, 329, 338, 344, 349]}, "(ζ, ζ, ζ)": {"ζ = 0": [0, 0, 0, 147, 147, 147, 192, 192, 192, 195, 195, 195, 212, 212, 212, 272, 284, 284, 316, 316, 316, 339, 339, 339], "ζ = 1/8*": [60, 60, 100, 156, 156, 156, 185, 185, 190, 196, 196, 207, 207, 214, 214, 282, 291, 291, 320, 323, 323, 336, 336, 338], "ζ = 1/4*": [113, 113, 160, 168, 168, 179, 179, 179, 195, 197, 197, 199, 210, 210, 210, 285, 288, 288, 327, 329, 329, 342, 342, 345], "ζ = 3/8*": [154, 154, 165, 168, 168, 172, 172, 191, 195, 195, 199, 211, 214, 214, 223, 269, 269, 269, 331, 331, 332, 346, 346, 347], "ζ = 1/2": [167, 167, 167, 167, 179, 179, 179, 179, 179, 179, 215, 215, 241, 241, 241, 241, 241, 241, 340, 340, 340, 340, 340, 340]}}, "density_of_states": {"bin_width_cm-1": 20, "percent_of_modes": [0, 0, 0, 1, 1, 2, 4, 7, 12, 16, 14, 4, 1, 7, 4, 1, 18, 6]}, "mean_frequency_cm-1": 230, "mean_frequency_by_element_cm-1": {"Mo": 205, "Si": 307}, "debye_temperature_of_the_mean_frequency_K": 442, "widest_gap_cm-1": 8, "branch_groups": [{"branches": 18, "range_cm-1": [0, 308], "kinetic_energy_percent": {"Mo": 92}}, {"branches": 6, "range_cm-1": [316, 354], "kinetic_energy_percent": {"Si": 76, "Mo": 24}}], "zero_point_energy_meV_per_atom": 42.8, "vibrational_free_energy_meV_per_atom": {"50 K": 43, "100 K": 41, "200 K": 29, "298 K": 8, "600 K": -99, "1000 K": -299}, "vibrational_entropy_J_per_K_mol_atoms": {"50 K": 0.9, "100 K": 5.6, "200 K": 16.6, "298 K": 25.1, "600 K": 41.5, "1000 K": 54.0}, "isochoric_heat_capacity_J_per_K_mol_atoms": {"50 K": 2.9, "100 K": 11.4, "200 K": 19.7, "298 K": 22.4, "600 K": 24.3, "1000 K": 24.7}, "isochoric_specific_heat_at_298_K_J_per_g_K": 0.283, "mean_on_site_force_constant_N_per_m": {"Mo": 257, "Si": 161}, "rms_displacement_along_one_axis_at_298_K_Å": {"Mo": 0.052, "Si": 0.063}, "rms_displacement_along_one_axis_at_0_K_Å": {"Mo": 0.031, "Si": 0.046}}, "measured": ["Measured: Debye temperature 450 K.", "Measured: Debye temperature 560 K (polycrystal, calorimetric, low-temperature specific heat).", "Measured: heat capacity 93.12 J/(mol K) (295.99 K).", "Measured: heat capacity 22.219 cal/(mol K), or 23.241 J/(K·mol of atoms) (298 K).", "Measured: standard entropy 25.4 cal/(mol K) (298 K).", "Measured: standard entropy 106.3 J/(mol K), or 26.57 J/(K·mol of atoms) (single crystal, 298 K)."], "ground_state": {"method": "r²SCAN", "program": "dft", "energy_above_hull_meV_per_atom": 0, "magnetic_order": "none"}, "notes_on_the_results": {"notes": ["The zone's boundary is listed only where a wave doubles the cell. The softest mode there has 95% of its kinetic energy on Mo, and moves the atoms mostly across the wavevector. Mo moves furthest."]}, "run_times": {"this_property": ["r²SCAN single point (8 atoms, 864 k-points): 8 s on 4 vCPUs (AMD EPYC).", "r²SCAN single point, 15 runs: from 26 s (8 atoms, 864 k-points) to 3.1 min (32 atoms, 216 k-points) on 16 vCPUs, summing to 26 min.", "phonopy, phonon spectrum and thermal properties from given force constants (8 atoms): 1 s on 4 vCPUs (AMD EPYC).", "phonopy, phonon density of states from given force constants (8 atoms): 1 s on 4 vCPUs (AMD EPYC).", "phonopy, phonon dispersion from given force constants (8 atoms): 1 s on 4 vCPUs (AMD EPYC).", "Together these used 6.8 vCPU-hours."]}}